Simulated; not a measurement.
{"formula": "TaSe2", "space_group": "R-3m", "property": "surface energy and work function", "of": {"face": "(0 1 -1 11)", "termination": "Se, with Se at 1.52 Å, Ta at 1.92 Å and Se at 3.03 Å beneath it as cut"}, "method": {"name": "r²SCAN+rVV10 on a slab", "program": "dft", "known_error": "In our r²SCAN tests, work functions were 0.2 eV too low on average and up to 0.7 (37 faces of 16 crystals), and five elements' mean surface energies within 21% of measurement; compounds' are untested."}, "notes": ["The surface stress is rough: in our test on one face of a metal, it went from 0.8 to 1.9 N/m with the mesh and the thickness.", "Layers, chains or molecules can stay where the learned potential left them, with forces under the limit, so the outer atoms' moves are unsure.", "The cut isn't flat, but goes round some atoms.", "The cut breaks 4.5 Ta–Se (2.59 Å) and 4.5 Ta–Ta (3.48 Å) bonds per nm², for the two new faces together.", "The slab is bare and stoichiometric. A learned potential (PET-OMat) chose its cut and starting positions, from which r²SCAN+rVV10 relaxed it. A reconstruction may have been missed, and no other thickness was tried.", "The values leave out spin–orbit coupling."], "structure": {"cell": {"a": 3.481, "c": 19.314}, "sites": [["Ta", "3a", 0, 0, 0], ["Se", "6c", 0, 0, 0.2486]], "relaxed_in": "r²SCAN+rVV10", "starting_structure": "a calculated one from the Materials Project", "slab": {"atoms": 30, "thickness_A": 15.2, "surface_cell": {"a": 3.48, "b": 12.91, "gamma": 82.3}}}, "values": {"surface_energy_J_per_m2": 0.36, "work_function_eV": 5.14, "tensile_surface_stress_averaged_over_directions_N_per_m": 0.3, "outer_atoms_move_out_from_slab_middle_A": {"Se": -0.45}}, "measured": ["Measured on TaSe2 (P63/mmc): work function 5.5 eV (film, 4 layers, in-situ ultraviolet photoemission)."], "ground_state": {"method": "r²SCAN+rVV10", "program": "dft", "energy_above_hull_meV_per_atom": 38, "magnetic_order": "none"}, "notes_on_the_results": {"notes": ["The remaining notes are on the crystal's structure and ground state.", "The crystal lies 38 meV per atom above another structure of this formula, a measured one (COD 2310532) in space group P6_3/mmc."]}, "run_times": {"this_property": ["The learned potential PET-OMat, first guess at the structure, which DFT may not use (3 atoms): 8 s on 4 vCPUs (Intel Xeon).", "The learned potential PET-OMat, screening and relaxations of candidate slabs, 3 runs (at most 112 atoms): from 37 s to 45 s (both of those: 1 face) on 16 vCPUs, summing to 2.1 min.", "r²SCAN+rVV10 relaxation in a fixed cell (6 atoms, 121 k-points, cell with vacuum, 3 steps): 11 s on 4 vCPUs (Intel Xeon).", "r²SCAN+rVV10 relaxation in a fixed cell, 2 runs (30 atoms, cell with vacuum): 56 s (44 k-points, 7 steps) and 2.4 min (33 k-points, 10 steps) on 16 vCPUs.", "r²SCAN+rVV10 single point, 3 runs: from 6 s (6 atoms, 256 k-points, cell with vacuum) to 43 s (3 atoms, 2,816 k-points) on 4 vCPUs, summing to 81 s.", "r²SCAN+rVV10 single point, 3 runs: from 18 s (3 atoms, 3,440 k-points) to 2.1 min (30 atoms, 80 k-points, cell with vacuum) on 16 vCPUs, summing to 3.6 min.", "Together these used 2.5 vCPU-hours.", "These runs were for 3 cuts of its faces together."]}}